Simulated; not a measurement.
{"formula": "Sr2CrNpO6", "space_group": "P-1", "property": "orbital make-up of the electronic states", "method": {"name": "r²SCAN+U (U = 1 eV on Cr and 1 eV on Np), with Löwdin's projections of the states", "program": "dft", "known_error": "We haven't tested it with a U on an f shell, and without a U another choice of orbitals often changes a share by 10 to 60% of itself, and typically moves a centre by 0.1 eV, or by 0.3 for an early metal's d and 0.7 for a metal's p."}, "notes": ["The DFT code projects the states on free atoms' orbitals, made orthogonal by Löwdin's method, and our own script averages over energy, so counts and shares are approximate.", "A shell's centre is the mean energy of the middle 80% of its filled states, over all its element's atoms, and its marks are the means around their 10% and 90% points. Its count includes its share of the bonds, so a formally empty shell has one too.", "What a shell has below the lowest energy that is counted, as in the 2s bands of N, O and F, is left out, so its count can be short.", "Energies are from the valence-band top, and states are counted down to −12 eV. A shell may have gaps between its marks, so its centre is a mean and needn't be a level. Weight in a distant band can pull a mark far out, and the centre too.", "The U lowers the filled states of the shell that it acts on and raises the empty ones, so these figures depend on its size.", "In reality the 5f states of Np are much changed by spin–orbit coupling and by correlation, which are left out, so their figures are only a rough guide.", "The shares of the highest filled and the lowest empty state are means over any states that are degenerate with them. Those within 0.3 eV can differ, since a flatter band nearby can outweigh that state.", "The rest of the states lies in shells that aren't named, such as most elements' outer s, or in no orbital, as between the atoms. Most metals' empty p shells aren't projected on, so their neighbours' counts and shares take in part of that weight.", "The empty d shell of Sr is projected on for the shares, and not for the counts.", "The d shells of Sr and Np are wide enough to take in part of the neighbours' states, so their weight in the filled states can be too high.", "The remaining notes are on the crystal's structure and ground state.", "The crystal's structure is within 0.1 Å of space group C2/m.", "The ground state's moments on neptunium are the spins alone, without the orbital moments that spin–orbit coupling brings. The real moments on neptunium, and their order, may be quite different, or they may vanish.", "In our tests on oxides, the gap in r²SCAN with a U missed measured ones by 0.5 eV on average, and was about as often too wide as too narrow.", "With spin–orbit coupling a gap in r²SCAN+U is usually too narrow, so it needn't be nearer the real one than the gap without.", "r²SCAN+U can choose the wrong magnetic order, or give one to a crystal that really has none.", "With a U, an order of the d orbitals can distort a crystal far more than it really does."], "caution": "The crystal's structure or ground state is in some doubt; see the notes after the results.", "values": {"filled_shells": {"Cr 3d": {"electrons_per_atom": 4.1, "centre_eV": -2.51, "lower_mark_eV": -5.0, "upper_mark_eV": -0.6}, "Np 6d": {"electrons_per_atom": 1.7, "centre_eV": -4.24, "lower_mark_eV": -5.2, "upper_mark_eV": -2.8}, "Np 5f": {"electrons_per_atom": 3.7, "centre_eV": -1.86, "lower_mark_eV": -3.9, "upper_mark_eV": -0.1}, "O 2p": {"electrons_per_atom": 4.9, "centre_eV": -3.29, "lower_mark_eV": -5.0, "upper_mark_eV": -1.7}}, "shares_within_0.3_eV_of_the_valence_band_top_percent": {"Np 5f": 70, "O 2p": 23, "Cr 3d": 4, "Sr 4d": 2, "the rest": 1}, "shares_within_0.3_eV_of_the_conduction_band_bottom_percent": {"Np 5f": 79, "O 2p": 10, "Cr 3d": 6, "Sr 4d": 1, "the rest": 3}, "shares_of_the_highest_filled_state_percent": {"Np 5f": 66, "O 2p": 25, "Cr 3d": 6, "Sr 4d": 2, "the rest": 1}, "shares_of_the_lowest_empty_state_percent": {"Np 5f": 71, "Cr 3d": 14, "O 2p": 9, "Sr 4d": 1, "the rest": 5}}, "structure": {"cell": {"a": 5.694, "b": 5.745, "c": 5.748, "alpha": 90.88, "beta": 119.63, "gamma": 119.13}, "sites": [["Sr", "2i", 0.4936, 0.24, 0.7495], ["Cr", "1a", 0, 0, 0], ["Np", "1g", 0, 0.5, 0.5], ["O", "2i", 0.0091, 0.7995, 0.2818], ["O", "2i", 0.0738, 0.3143, 0.2438], ["O", "2i", 0.4848, 0.2059, 0.1984]], "relaxed_in": "r²SCAN+U (U = 1 eV on Cr and 1 eV on Np)", "starting_structure": "a calculated one, made by putting other elements into a structure from the Materials Project or the Crystallography Open Database and relaxing it with the learned potential PET-OMat"}, "ground_state": {"method": "r²SCAN+U", "program": "dft", "energy_above_hull_meV_per_atom": 14, "magnetic_order": "antiferromagnetic"}, "notes_on_the_results": {"notes": ["The remaining notes are on the crystal's structure and ground state.", "The crystal's relaxation began in space group I4/m with 10 atoms in the primitive cell, and didn't keep that symmetry.", "The electrons with a U may settle in several states, and this is the lowest that a search found in this cell."]}, "run_times": {"this_property": ["r²SCAN+U single point with density of states, 2 runs (20 atoms, 75 k-points, 700-point k-mesh for the density of states, spin-polarised): 4.9 to 5.5 min each on 16 vCPUs (Intel Xeon).", "Of these, the runs added for the analysis of the shells (methods run: r²SCAN+U) used 89 vCPU-minutes.", "Of these, the runs added for the analysis of the band edges (methods run: r²SCAN+U) used 78 vCPU-minutes.", "A calculation may also rest on runs that weren't added for it."]}}